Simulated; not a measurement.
{"title": "On SnF₄(001), one Sn atom takes 1 NH₃", "sort": "ligand addition", "process": "A model of a step in thermal atomic layer etching. Materials and reagents are varied systematically, so this pair needn't be a known or workable etch.", "surface": "SnF₄(001). The reacting atom is one of the top Sn atoms, chosen for its low coordination. It starts with 6 F as neighbours, of which 2 F are terminal.", "notation": "Each energy is that of its equation's right side less the left, so it's negative where energy is released. What isn't in square brackets is a gas.", "series": [{"series": "On fluorides and fluorinated surfaces, a metal atom takes 1 NH₃", "what_changes": "the surface", "here": "SnF₄(001)"}, {"series": "On SnF₄(001), one Sn atom takes 1 of a neutral base", "what_changes": "the ligand", "here": "NH₃"}, {"series": "On SnF₄(001), one Sn atom takes one NH₃ after another", "what_changes": "their number", "here": 1}], "method": {"slab": "The slab was cut from the crystal, at r²SCAN+rVV10's lattice, as a stoichiometric and nonpolar one whose ending the learned potential PET-MAD chose. Both its sides were relaxed in r²SCAN+rVV10 before its lowest atoms were held. For this record DFT relaxed all but the 40 held atoms of the slab's 150 (Sn₃₀F₁₂₀), in a periodic cell of 12.84 by 12.84 Å at 90° (1.65 nm²) that is 30 Å high.", "dft": "Plane-wave PAW DFT in our DFT code, with a cutoff of 570 eV (around which the plane waves fade out), the Γ point alone, Gaussian smearing of 0.02 eV and a dipole correction. Each gas is one molecule in a box, at the same cutoff. Structures were converged on r²SCAN+rVV10's own forces, to 0.03 eV/Å unless a doubt says otherwise, by our optimiser, in which a learned potential only chooses the next point. Each energy is then a single point with a search for lower electronic states, magnetic ones included. The values in HSE06-D3(BJ), rev-vdW-DF2, RPBE and ωB97M-V are such single points on r²SCAN+rVV10's structures, and not those methods' own minima or saddles. RPBE has no dispersion term, so can put a state that dispersion binds, as it does a large adsorbed molecule, far too high.", "search": "Each changed surface was searched with the potential PET-MAD-S 1.6, learned from r²SCAN without spin, with D3(BJ) added, in 144 to 480 relaxations from random starts, short hot dynamics, ligands placed anew and hops of anions. Only forms in which every ligand is whole and bonded to the reacting atom, and no other metal atom has moved by over 1.6 Å, were counted. Those counts include a deeper search, from new starts and with more moves of anions, for the surface without its Sn atom and 4 F. The vacancy was also searched without the limit on moves, which gained 0.1 eV at most. Molecules' shapes and spins were searched with the learned potential OrbMol-v2. DFT relaxed the lowest one or few of each, and its own lowest is given. A lower form may exist.", "crystal": "The bulk crystal is SnF₄ in the space group I4/mmm, relaxed in r²SCAN+rVV10, with a 6×6×7 mesh of k-points."}, "known_errors": ["This sort of step hasn't been checked against measurements on surfaces.", "A search with twice the effort and another seed led DFT to a form of one of the changed surfaces over 0.1 eV lower in 11 of 46 repeated cases (by up to 1.33 eV). Those repeats were made without any deeper search. On halides, slabs with 1.5 to 2.1 times the atoms changed 12 cases' energies by 0.076 eV on average (2.1% of their mean size), and by at most 0.22. VASP, on the same structures and where it found the same total moments, changed 26 cases' energies by 0.035 eV on average (1.3% of their mean size), and by at most 0.18. A finer k-mesh changed 24 cases' energies by 0.007 eV on average (0.2% of their mean size), and by at most 0.08.", "With two or more ligands on the atom, one search alone can miss a far lower form. ", "Molecules and crystals passed our check of the changes between like cases, against measured or tabulated enthalpies, which include the vibrations that these energies lack. r²SCAN+rVV10's mean errors, with their shares of the enthalpies' mean size, were 0.17 eV (5%) for 19 sublimations of halides, 0.10 eV (9%) for 13 gaseous dimers and adducts, 0.31 eV (33%) for 9 gas reactions that each exchange two to four F for Cl (half of it from InF₃ alone) and 0.33 eV (35%) for 4 reactions that form gaseous acetylacetonates. In the first two groups its values mostly lie above the enthalpies. On r²SCAN+rVV10's structures the four shares were 4, 8, 50 and 52% in HSE06-D3(BJ); 11, 10, 39 and 46% in rev-vdW-DF2; 43, 42, 41 and 53% in RPBE; 4, 5, 35 and 24% in ωB97M-V.", "Energies are electronic ones, extrapolated to no smearing, with no zero-point, thermal or entropy terms and no spin–orbit coupling. They hold for this slab and coverage, and the slab's size wasn't varied for this case.", "These are differences between minima. No barrier was calculated, nor any decomposition of the ligands, and each gas is the one written molecule, though some would condense or form larger ones."], "values": [{"quantity": "energy to take up the last ligand", "definition": "[the starting surface] + NH₃ → [the surface with 1 NH₃ on its Sn atom]", "eV": {"r²SCAN+rVV10": -1.49, "HSE06-D3(BJ)": -1.28, "rev-vdW-DF2": -1.62, "RPBE": -1.31, "ωB97M-V": -1.43}, "agreement": "The 4 methods with dispersion agree on the sign, and span 0.34 eV, or 23% of r²SCAN+rVV10's value. RPBE, without dispersion, has the same sign as r²SCAN+rVV10."}, {"quantity": "energy for the atom to leave with its ligands", "definition": "[the surface with 1 NH₃ on its Sn atom] → [the surface without its Sn atom and 4 F] + SnF₄(NH₃)", "eV": {"r²SCAN+rVV10": 4.67, "HSE06-D3(BJ)": 4.05, "rev-vdW-DF2": 3.68, "RPBE": 1.86, "ωB97M-V": 4.44}, "agreement": "The 4 methods with dispersion agree on the sign, and span 0.99 eV, or 21% of r²SCAN+rVV10's value. RPBE, without dispersion, has the same sign as r²SCAN+rVV10."}, {"quantity": "energy for the atom to leave as its plain halide", "definition": "[the starting surface] → [the surface without its Sn atom and 4 F] + SnF₄", "eV": {"r²SCAN+rVV10": 4.56, "HSE06-D3(BJ)": 4.04, "rev-vdW-DF2": 3.28, "RPBE": 1.47, "ωB97M-V": 4.3}, "agreement": "The 4 methods with dispersion agree on the sign, and span 1.28 eV, or 28% of r²SCAN+rVV10's value. RPBE, without dispersion, has the same sign as r²SCAN+rVV10."}, {"quantity": "energy of the whole removal from this site", "definition": "[the starting surface] + NH₃ → [the surface without its Sn atom and 4 F] + SnF₄(NH₃)", "eV": {"r²SCAN+rVV10": 3.19, "HSE06-D3(BJ)": 2.77, "rev-vdW-DF2": 2.07, "RPBE": 0.54, "ωB97M-V": 3.01}, "agreement": "The 4 methods with dispersion agree on the sign, and span 1.12 eV, or 35% of r²SCAN+rVV10's value. RPBE, without dispersion, has the same sign as r²SCAN+rVV10."}, {"quantity": "energy of the whole removal from the bulk crystal", "definition": "[one Sn atom's share of the bulk crystal] + NH₃ → SnF₄(NH₃)", "eV": {"r²SCAN+rVV10": 0.76, "HSE06-D3(BJ)": 0.47, "rev-vdW-DF2": 0.26, "RPBE": -0.63, "ωB97M-V": 0.67}, "agreement": "The 4 methods with dispersion agree on the sign, and span 0.50 eV, or 66% of r²SCAN+rVV10's value. RPBE, without dispersion, has the opposite sign to r²SCAN+rVV10."}], "states": {"about": "All of these are r²SCAN+rVV10's, unless a key names another method. An atom's number is its place in the cell, and a bonded neighbour is any atom within about 1.3 times the sum of the covalent radii. A slab's gap and edges are those of the whole thin slab at its k-points, surface states and underside included, so they aren't the material's own. Where a molecule has no bound empty level, its LUMO is a state of its box. The dipole is the whole cell's, and is positive where its positive end is on top. Numbers differ from state to state. Positions are those of the reacting atom, its ligands and their bonded neighbours, or of the atoms around a vacancy, with the vacuum along +z.", "each": [{"state": "the starting surface", "formula": "Sn₃₀F₁₂₀", "bonded_neighbours_Å": {"Sn13": "F79 1.87, F80 1.89, F78 2.03, F83 2.03, F117 2.03, F92 2.03"}, "bonds_that_tie_it_to_the_surface_Å": {"Sn13": [2.03, 2.03, 2.03, 2.03]}, "bader_charges_e": {"Sn13": 2.87}, "gap_eV": {"r²SCAN+rVV10": 4.47, "HSE06-D3(BJ)": 5.94}, "band_edges_from_the_vacuum_eV": {"r²SCAN+rVV10": {"highest_filled": -11.32, "lowest_empty": -6.85}, "HSE06-D3(BJ)": {"highest_filled": -12.55, "lowest_empty": -6.61}}, "dipole_e_Å": 0.0, "positions_Å": "Sn13 6.42 0.00 15.54; F78 7.06 1.93 15.56; F79 6.42 0.00 17.41; F80 6.42 0.00 13.65; F83 8.35 -0.64 15.56; F92 5.78 -1.93 15.56; F117 4.49 0.64 15.56"}, {"state": "the surface with 1 NH₃ on its Sn atom", "formula": "Sn₃₀NH₃F₁₂₀", "other_starts_relaxed_by_dft_lie_higher_by_eV": [0.0, 0.09, 0.52], "bonded_neighbours_Å": {"Sn13": "F80 1.88, F92 2.07, F79 2.08, F83 2.09, F117 2.09, F78 2.15, N151 2.15"}, "bonds_that_tie_it_to_the_surface_Å": {"Sn13": [2.07, 2.08, 2.09, 2.09, 2.15]}, "ligands'_bonds_to_metal_atoms_Å": ["NH₃: N151–Sn13 2.15"], "rise_from_its_starting_place_Å": 0.02, "bader_charges_e": {"Sn13": 2.79, "N151": -1.15, "sum over the ligands": 0.26}, "gap_eV": {"r²SCAN+rVV10": 4.47, "HSE06-D3(BJ)": 5.93}, "band_edges_from_the_vacuum_eV": {"r²SCAN+rVV10": {"highest_filled": -10.3, "lowest_empty": -5.83}, "HSE06-D3(BJ)": {"highest_filled": -11.51, "lowest_empty": -5.58}}, "dipole_e_Å": 0.93, "positions_Å": "Sn13 6.34 -0.29 15.56; F78 7.03 1.75 15.52; F79 6.88 -2.27 15.93; F80 6.34 -0.23 13.68; F83 8.42 -0.38 15.61; F92 4.70 -1.51 15.94; F117 4.64 0.93 15.64; N151 6.48 0.06 17.68; H152 7.16 -0.57 18.10; H153 5.58 -0.08 18.13; H154 6.79 1.03 17.84"}, {"state": "NH₃", "formula": "NH₃", "bader_charges_e": {"N1": -1.05}}, {"state": "the surface without its Sn atom and 4 F", "formula": "Sn₂₉F₁₁₆", "other_starts_relaxed_by_dft_lie_higher_by_eV": [0.0, 0.07, 0.16], "bonded_neighbours_Å": {"F82": "Sn4 1.90", "F78": "Sn21 1.90", "F77": "Sn10 1.86", "F79": "Sn20 1.90", "Sn21": "F113 1.88, F78 1.90, F114 1.92, F123 2.08, F112 2.10, F143 2.13", "Sn15": "F92 1.86, F93 1.88, F102 2.00, F124 2.01, F91 2.04", "Sn10": "F77 1.86, F70 1.88, F67 2.00, F68 2.01, F69 2.04", "Sn20": "F105 1.89, F79 1.90, F111 2.02, F75 2.03, F99 2.04, F110 2.04"}, "gap_eV": {"r²SCAN+rVV10": 3.42, "HSE06-D3(BJ)": 4.88}, "dipole_e_Å": 0.05, "positions_Å": "Sn10 7.72 16.62 15.20; Sn15 5.11 9.08 15.18; Sn20 5.14 15.41 11.73; Sn21 2.71 14.12 15.61; F77 7.22 15.30 16.40; F78 4.50 13.52 15.63; F79 5.30 15.49 13.62; F82 8.34 12.18 15.63"}, {"state": "SnF₄(NH₃)", "formula": "SnNH₃F₄", "bonded_neighbours_Å": {"Sn1": "F4 1.90, F5 1.91, F3 1.91, F2 1.91, N6 2.26"}, "bader_charges_e": {"Sn1": 2.7, "F2": -0.72, "F3": -0.72, "F4": -0.71, "F5": -0.72, "N6": -1.12}, "homo_lumo_gap_eV": {"r²SCAN+rVV10": 6.52, "HSE06-D3(BJ)": 7.8}, "positions_Å": "Sn1 7.46 8.25 7.57; F2 7.79 6.50 8.26; F3 6.46 9.48 8.64; F4 6.09 7.80 6.34; F5 8.72 8.97 6.31; N6 9.10 8.79 9.03; H7 9.38 7.97 9.55; H8 8.76 9.50 9.68; H9 9.90 9.16 8.53"}, {"state": "SnF₄", "formula": "SnF₄", "bonded_neighbours_Å": {"Sn1": "F5 1.88, F4 1.88, F2 1.88, F3 1.88"}, "bader_charges_e": {"Sn1": 2.72, "F5": -0.68}}]}, "run_times": ["r²SCAN+rVV10 relaxation in our DFT code, with the learned potential PET-MAD choosing the steps, 14 runs (145 to 154 atoms): 55 to 370 s each on 16 vCPUs (AMD EPYC, Intel Xeon).", "r²SCAN+rVV10 single point in our DFT code, with a search for lower electronic states, 14 runs (145 to 154 atoms): 74 to 308 s each on 16 vCPUs (AMD EPYC, AMD EPYC 9755, Intel Xeon).", "search for low forms with the learned potential PET-MAD and D3(BJ), 5 runs (145 to 154 atoms): 1,946 to 8,498 s each on 16 vCPUs (AMD EPYC, Intel Xeon).", "search for low forms with the learned potential PET-MAD and D3(BJ) (150 atoms): 3,029 s on 32 vCPUs (AMD EPYC).", "rev-vdW-DF2 single point in our DFT code, with a search for lower electronic states, 4 runs (145 to 154 atoms): 54 to 110 s each on 16 vCPUs (AMD EPYC).", "RPBE single point in our DFT code, with a search for lower electronic states, 4 runs (145 to 154 atoms): 41 to 182 s each on 16 vCPUs (AMD EPYC, Intel Xeon).", "HSE06-D3(BJ) single point in our DFT code, with a search for lower electronic states, 2 runs (145 to 150 atoms): 19 to 20 s each on one H200.", "ωB97M-V single point in our DFT code, with a search for lower electronic states, 2 runs (145 to 150 atoms): 34 to 40 s each on one H200.", "HSE06-D3(BJ) single point in our DFT code, with a search for lower electronic states (154 atoms): 19 s on one H100.", "ωB97M-V single point in our DFT code, with a search for lower electronic states (154 atoms): 41 s on one H100.", "search for a molecule's low forms with the learned potential OrbMol-v2, 3 runs (5 to 9 atoms): 13 to 24 s each on 8 vCPUs (AMD EPYC).", "r²SCAN+rVV10 relaxation of a molecule in our DFT code, with the learned potential OrbMol-v2 choosing the steps, 3 runs (4 to 9 atoms): 15 to 27 s each on 16 vCPUs (AMD EPYC).", "r²SCAN+rVV10 single point of a molecule in our DFT code, with a search for lower electronic states, 3 runs (4 to 9 atoms): 35 to 97 s each on 8 vCPUs (AMD EPYC, Intel Xeon).", "rev-vdW-DF2 single point of a molecule in our DFT code, with a search for lower electronic states, 3 runs (4 to 9 atoms): 20 to 78 s each on 8 vCPUs (AMD EPYC, Intel Xeon).", "RPBE single point of a molecule in our DFT code, with a search for lower electronic states, 3 runs (4 to 9 atoms): 10 to 50 s each on 8 vCPUs (AMD EPYC, Intel Xeon).", "HSE06-D3(BJ) single point of a molecule in our DFT code, with a search for lower electronic states (4 atoms): 23 s on 8 vCPUs (AMD EPYC).", "ωB97M-V single point of a molecule in our DFT code, with a search for lower electronic states (4 atoms): 68 s on 8 vCPUs (AMD EPYC).", "HSE06-D3(BJ) single point of a molecule in our DFT code, with a search for lower electronic states (9 atoms): 11 s on one H100.", "ωB97M-V single point of a molecule in our DFT code, with a search for lower electronic states (9 atoms): 17 s on one H100.", "HSE06-D3(BJ) single point of a molecule in our DFT code, with a search for lower electronic states (5 atoms): 10 s on one H200.", "ωB97M-V single point of a molecule in our DFT code, with a search for lower electronic states (5 atoms): 13 s on one H200.", "HSE06-D3(BJ) single point in our DFT code, with a search for lower electronic states (145 atoms): 587 s on 16 vCPUs (Intel Xeon 6975P-C).", "ωB97M-V single point in our DFT code, with a search for lower electronic states (145 atoms): 1,337 s on 16 vCPUs (AMD EPYC).", "r²SCAN+rVV10 single point of the bulk crystal in our DFT code, with a search for lower electronic states (5 atoms): 7 s on 16 vCPUs (AMD EPYC).", "rev-vdW-DF2 single point of the bulk crystal in our DFT code, with a search for lower electronic states (5 atoms): 5 s on 16 vCPUs (AMD EPYC).", "RPBE single point of the bulk crystal in our DFT code, with a search for lower electronic states (5 atoms): 6 s on 16 vCPUs (AMD EPYC).", "HSE06-D3(BJ) single point of the bulk crystal in our DFT code, with a search for lower electronic states (5 atoms): 16 s on one H200.", "ωB97M-V single point of the bulk crystal in our DFT code, with a search for lower electronic states (5 atoms): 18 s on one H100."]}